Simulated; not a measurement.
{"what": "the Si 2p XPS line at a defect", "defect": "interstitial H", "place": "6.6 Å into the Si₀.₇₅Ge₀.₂₅ from interface 4, the lower (001) face of Si₀.₇₅Ge₀.₂₅ under SiO₂", "stack": "HfO₂/SiO₂ on Si₀.₇₅Ge₀.₂₅(001)", "series": ["XPS lines: interstitial H beside site 52 in a stack of HfO₂/SiO₂ on Si(001), and in stacks of the same bonding, by the channel's share of Ge", "XPS lines: interstitial H in a stack of HfO₂/SiO₂ on Si₀.₇₅Ge₀.₂₅(001), by its depth at interface 1, the upper (001) face of Si₀.₇₅Ge₀.₂₅ under SiO₂"], "model": "The clean cell has 289 atoms and is 10.9 × 10.9 Å in the plane. It repeats 16 Å of Si₀.₇₅Ge₀.₂₅, 6 Å of amorphous SiO₂, 10 Å of amorphous HfO₂ and 6 Å of amorphous SiO₂, with no vacuum. The cell is a periodic stack of 16 Å of Si₀.₇₅Ge₀.₂₅(001), at Si's r²SCAN lattice in the plane, and 10 Å of amorphous HfO₂, of about 9.5 g/cm³, with 6 Å of amorphous SiO₂ between them on each side. The alloy is ordered, and its outermost plane on each face is all Si. The channel's two faces have 24 Si–O and 4 Si–H bonds, and 2 Si–Si between their own atoms. The film has just enough oxygen to close every shell. The learned potentials NEP89 and PET-MAD melted the film and cooled it over about 160 ps, with restraints that kept the faces' chosen bonds, the layers and a small dipole, and kept it from crystallising. It was chosen from several such quenches for a clean gap and a weak field in the channel, in r²SCAN, as HfO₂/SiO₂ on Si(001), whose elements were then changed. r²SCAN made and undid 12 defects in it, to let it settle, and relaxed its atoms and its period. A real interface has many local structures, and this is only one model.", "method": "XPS binding energies by ΔSCF in VASP 6.6.1, with plane waves to 420 eV and PAW potentials, in the screened hybrid HSE06, the meta-GGA r²SCAN and the GGA PBEsol, each self-consistent. A binding energy is the total energy with one core electron taken from one atom, less the ground state's, with the atoms held. The valence electrons relax about the hole. The hole is spherical and has no spin, and the other core electrons are frozen, so there are no multiplets, spin–orbit splittings, satellites or widths. The structures were relaxed beforehand in our DFT code's HSE06. The runs have the one k-point (¼, ¼, ¼). The electron leaves the cell, and the hole's periodic images are removed by this study's own solution of Komsa and Pasquarello's model, with the layers' calculated optical permittivities. That leaves a lone hole at its nearest interface, with the thick layer on each side going on for ever, and with any layer of under 8.5 Å between them as it is. No layer has free carriers. The defect has the lowest form that a search found near its site, from starts that were built by rule or proposed by learned potentials. It's named as it was built, and its bonds show what it became. Only a few of the added and near atoms have a hole. Most near ones were picked for a bond to an added atom or for the largest change of their potential in our DFT code, so they aren't typical. Each charge has the spin that a search for lower electronic states found in our DFT code, and keeps it with the hole. Of the charges that stayed at the defect, those given are up to three that HSE06 has lowest as the Fermi level crosses the gap of Si₀.₇₅Ge₀.₂₅, with the one at its top, and the neutral one of a bare O vacancy. None under −4 was tried, and those over +4 only for some impurities and added protons. The defect's own images are removed by that model too, with static permittivities, and its cell is lined up with the clean stack at the far atoms. The PAW files are Ge_d_GW, H, Hf_sv_GW, O and Si_GW. VASP's warning from BRMIX comes once, as a charged cell's run starts from neutral atoms' densities, and is harmless there. Where mixing didn't settle, a run went on by direct minimisation, and any error from FEXCP is that first try's.", "known_errors": "Against measurements, this study's HSE06 values (r²SCAN's at metals) were off on average by 0.32 eV (28.4%) in 55 shifts of atoms at interfaces or defects (with the right sign in 50 of the 51 of 0.3 eV or more), 0.33 eV (12.1%) in 16 shifts between layers (with the right sign in 16 of the 16 of 0.3 eV or more) and 0.42 eV (42% of a typical shift of 1 eV) in 38 lines counted from another element's or from a metal's Fermi level. Our marks are 25% with nine right signs in ten for each of the first two groups, and 0.5 eV for the third. By those, the first misses. Without GeO₂'s values, whose miss led us to change Ge's PAW file, the first group was 0.29 eV (26.6%) off, and the first misses. 49 more measured values have no calculated one. A measured peak's assignment to a bonding is itself often inferred, and some were measured on another shell, as Ga's and Ge's 3d. Of the shifts in the first two groups, Si's 36 were 0.20 eV (10.8%) off. As a test of the frozen core, HSE06's shifts between gas molecules were set against all-electron ΔSCF in PySCF: Si 2p was, on average over 5 shifts, 0.26 eV (12%) too large. In r²SCAN, a cell of twice the area moved six shifts in three clean stacks by up to 0.04 eV (4% of a shift of 1 eV), and a 4 × 4 mesh of k-points by up to 0.01. A shift between two layers includes this model's interface dipole. Its error can only be judged from the band offsets, which have the functional's own error too. In our DFT code's HSE06 its barrier for holes from amorphous HfO₂ into amorphous SiO₂, as a mean over its interfaces, is 0.54 eV (53%) under the median of 2 laboratories' measurements. Over this study's defects the size checks average 0.02, 0.03 and 0.07 eV at charges 0, ±1 and ±2 (about 9, 3 and 6% of the initial-state changes), though far-reaching forms have none. At ±3 and ±4, where few have one, the correction for the defect's images averages 0.4 eV (25%). No higher charge has one, so those are the least sure. ", "notes": ["No value is given where the hole pulls an empty level under the filled ones, and draws electrons into it, which sudden photoemission need not do. That is so in HSE06, r²SCAN and PBEsol for Si39 in charge +1, and in r²SCAN and PBEsol for Si47 in charge +1.", "No value is given where it wasn't run, as r²SCAN's hole had drawn electrons into an empty level. That is so in HSE06 for Si47 in charge +1."], "conventions": "A shift is positive where the binding energy is higher, and counts from a layer's mean line in the clean stack: Si 2p from that of the Si₀.₇₅Ge₀.₂₅. A mean line is that of the layer's regular inner atoms, with their mean initial state and the mean screening of up to three of them. A shift's initial-state part is that of the core's Kohn–Sham level in the ground state, and its final-state part is the rest, which comes from how the hole is screened. Each binding energy is calculated as a difference from the same line in a gas, and put on an absolute scale by the measured Si 2p at 107.3 eV in SiH₄ (as given in Ozaki, arXiv:1607.05544, 2016). A shift uses no measured value. The valence edge of Si₀.₇₅Ge₀.₂₅ is its bulk's, at the layer's middle in the clean stack, in each functional's own bands, and a crystal's includes spin–orbit coupling. Its distance from this cell's last filled level is our DFT code's, with r²SCAN's for PBEsol. A measurement from the Fermi level is higher by that level's height over the edge. An IAO charge is an atom's charge in our DFT code's intrinsic atomic orbitals, in HSE06, without the hole. Atoms keep their numbers in the clean stack. A depth counts from the plane that divides two layers, which an interface's own atoms can lie on either side of. Interface 1 is the upper (001) face of Si₀.₇₅Ge₀.₂₅ under SiO₂. Interface 2 is the first interface of SiO₂ with HfO₂. Interface 3 is the second interface of SiO₂ with HfO₂. Interface 4 is the lower (001) face of Si₀.₇₅Ge₀.₂₅ under SiO₂. Added atoms follow the last. A change is an atom's binding energy with the defect, less its own in the clean stack. Places in Å count from the defect's centre, with z across the layers. A size check is what a cell of twice the area, relaxed again, would add to a line's initial-state part, going by the potential at that atom in our DFT code's HSE06. The values don't include it.", "mean_lines_of_the_clean_stack": [{"line": "Si 2p", "layer": "Si₀.₇₅Ge₀.₂₅", "inner_atoms": 48, "of_which_a_hole_counts_in_the_mean": 1, "shift_eV": "the zero", "Si 2p binding energy from the valence edge of Si₀.₇₅Ge₀.₂₅, eV": {"HSE06": 99.41, "r²SCAN": 99.54, "PBEsol": 99.83}, "standard_deviation_of_their_initial_state_shifts_in_PBEsol_eV": 0.08, "slope_of_the_layer's_initial_state_shifts_along_z_in_PBEsol_eV_per_nm": 0.04, "part of the line that is screening by the other layers, in the continuum model, eV": 0.02}, {"line": "Si 2p", "layer": "amorphous SiO₂ between interfaces 1 and 2", "inner_atoms": 9, "of_which_a_hole_counts_in_the_mean": 3, "shift_eV": {"HSE06": 3.74, "r²SCAN": 3.82, "PBEsol": 3.44}, "Si 2p binding energy from the valence edge of Si₀.₇₅Ge₀.₂₅, eV": {"HSE06": 103.14, "r²SCAN": 103.36, "PBEsol": 103.27}, "standard_deviation_of_their_initial_state_shifts_in_PBEsol_eV": 0.21, "slope_of_the_layer's_initial_state_shifts_along_z_in_PBEsol_eV_per_nm": -0.34, "part of the line that is screening by the other layers, in the continuum model, eV": -0.55}, {"line": "Si 2p", "layer": "amorphous SiO₂ between interfaces 3 and 4", "inner_atoms": 8, "of_which_a_hole_counts_in_the_mean": 3, "shift_eV": {"HSE06": 3.93, "r²SCAN": 4.02, "PBEsol": 3.61}, "Si 2p binding energy from the valence edge of Si₀.₇₅Ge₀.₂₅, eV": {"HSE06": 103.34, "r²SCAN": 103.55, "PBEsol": 103.44}, "standard_deviation_of_their_initial_state_shifts_in_PBEsol_eV": 0.53, "slope_of_the_layer's_initial_state_shifts_along_z_in_PBEsol_eV_per_nm": -0.11, "part of the line that is screening by the other layers, in the continuum model, eV": -0.56}], "the_same_atoms_in_the_clean_stack": [{"atom": "Si39", "place": "5.9 Å into the Si₀.₇₅Ge₀.₂₅ from interface 4", "bonds_angstrom": {"Si31": 2.343, "Si48": 2.35, "Si47": 2.36, "Ge32": 2.408}, "iao_charge": 0.03, "Si 2p shift, eV": {"HSE06": 0.02, "r²SCAN": 0.02, "PBEsol": 0.02}, "parts_of_PBEsol's_shift_eV": {"initial_state": 0.02, "final_state": 0.0}}, {"atom": "Si52", "place": "7.3 Å into the Si₀.₇₅Ge₀.₂₅ from interface 1", "bonds_angstrom": {"Si63": 2.345, "Si47": 2.363, "Ge60": 2.379, "Ge44": 2.386}, "iao_charge": 0.05, "Si 2p shift, eV": {"HSE06": -0.01, "r²SCAN": 0.0, "PBEsol": 0.0}, "parts_of_PBEsol's_shift_eV": {"initial_state": 0.03, "final_state": -0.03}}, {"atom": "Si47", "place": "7.3 Å into the Si₀.₇₅Ge₀.₂₅ from interface 4", "bonds_angstrom": {"Si55": 2.359, "Si39": 2.36, "Si52": 2.363, "Si36": 2.378}, "iao_charge": 0.0, "Si 2p shift, eV": {"HSE06": 0.04, "r²SCAN": 0.03, "PBEsol": 0.03}, "parts_of_PBEsol's_shift_eV": {"initial_state": 0.01, "final_state": 0.02}}], "with_the_defect": [{"charge": "+1", "net_spin_moment_mu_B": 0, "Fermi levels at which our DFT code's HSE06 has it lowest of the charges that stayed at the defect, in eV over the valence edge of Si₀.₇₅Ge₀.₂₅ where that layer comes nearest, in a gap of 0.91 eV": [0.0, 0.5], "place": "6.6 Å into the Si₀.₇₅Ge₀.₂₅ from interface 4", "new_bonds_angstrom": {"Si39–H290": 1.59, "Si47–H290": 1.6}, "broken_bonds_angstrom": {"Si39–Si47": 3.13}, "atoms_with_a_hole": [{"atom": "Si39", "which": "bonded to the added H", "place": "5.7 Å into the Si₀.₇₅Ge₀.₂₅ from interface 4", "bonds_angstrom": {"H290": 1.594, "Si31": 2.323, "Si48": 2.331, "Ge32": 2.389}, "iao_charge": 0.24, "size_check_eV": -0.01}, {"atom": "Si52", "which": "3.3 Å from the defect's centre", "place": "7.2 Å into the Si₀.₇₅Ge₀.₂₅ from interface 1", "bonds_angstrom": {"Si47": 2.34, "Si63": 2.342, "Ge44": 2.384, "Ge60": 2.386}, "iao_charge": 0.03, "Si 2p shift, eV": {"HSE06": 0.38, "r²SCAN": 0.37, "PBEsol": 0.3}, "parts_of_PBEsol's_shift_eV": {"initial_state": 0.33, "final_state": -0.03}, "change_eV": {"HSE06": 0.39, "r²SCAN": 0.36, "PBEsol": 0.3}, "parts_of_PBEsol's_change_eV": {"initial_state": 0.3, "final_state": 0.0}, "size_check_eV": 0.0}, {"atom": "Si47", "which": "bonded to the added H", "place": "7.5 Å into the Si₀.₇₅Ge₀.₂₅ from interface 4", "bonds_angstrom": {"H290": 1.597, "Si52": 2.34, "Si55": 2.347, "Si36": 2.358}, "iao_charge": 0.23, "size_check_eV": -0.01}], "near_atoms_angstrom": {"H290": [0.0, 0.0, 0.0], "Si39": [0.69, -1.11, -0.91], "Si47": [-1.14, 0.68, 0.89], "Si55": [0.44, 1.89, 2.14], "Ge32": [1.91, 0.45, -2.23], "Si48": [1.89, -2.31, 0.7], "Si36": [-2.34, 1.87, -0.75], "Si31": [-0.97, -2.3, -2.02], "Si52": [-2.31, -0.95, 2.1], "Ge46": [1.77, 3.17, 0.63], "Si40": [3.17, 1.79, -0.71], "Si56": [3.15, -0.91, 2.11], "Si64": [1.77, 0.46, 3.46], "Si29": [-0.95, 3.21, -2.12], "Ge23": [0.45, 1.89, -3.54], "Ge53": [0.41, -3.61, 2.05], "Si20": [-2.24, -0.91, -3.4]}, "PBEsol's initial-state changes of the near atoms' lines, with no hole, eV": {"Si39 2p": 0.85, "Si47 2p": 0.88, "Si55 2p": 0.29, "Ge32 2p": 0.31, "Si48 2p": 0.28, "Si36 2p": 0.29, "Si31 2p": 0.33, "Si52 2p": 0.3, "Ge46 2p": 0.24, "Si40 2p": 0.25, "Si56 2p": 0.24, "Si64 2p": 0.24, "Si29 2p": 0.24, "Ge23 2p": 0.25, "Ge53 2p": 0.22, "Si20 2p": 0.24}}, {"charge": "−1", "net_spin_moment_mu_B": 0, "Fermi levels at which our DFT code's HSE06 has it lowest of the charges that stayed at the defect, in eV over the valence edge of Si₀.₇₅Ge₀.₂₅ where that layer comes nearest, in a gap of 0.91 eV": [0.5, 0.91], "place": "7.5 Å into the Si₀.₇₅Ge₀.₂₅ from interface 4", "new_bonds_angstrom": {"Si52–H290": 1.65}, "atoms_with_a_hole": [{"atom": "Si39", "which": "2.4 Å from the defect's centre", "place": "6.0 Å into the Si₀.₇₅Ge₀.₂₅ from interface 4", "bonds_angstrom": {"Si31": 2.34, "Si48": 2.352, "Si47": 2.354, "Ge32": 2.409}, "iao_charge": 0.05, "Si 2p shift, eV": {"HSE06": -0.29, "r²SCAN": -0.28, "PBEsol": -0.23}, "parts_of_PBEsol's_shift_eV": {"initial_state": -0.23, "final_state": 0.0}, "change_eV": {"HSE06": -0.31, "r²SCAN": -0.3, "PBEsol": -0.25}, "parts_of_PBEsol's_change_eV": {"initial_state": -0.24, "final_state": -0.01}, "size_check_eV": -0.02}, {"atom": "Si52", "which": "bonded to the added H", "place": "7.5 Å into the Si₀.₇₅Ge₀.₂₅ from interface 1", "bonds_angstrom": {"H290": 1.65, "Si63": 2.333, "Si47": 2.337, "Ge44": 2.366, "Ge60": 2.563}, "iao_charge": 0.11, "Si 2p shift, eV": {"HSE06": -0.46, "r²SCAN": -0.44, "PBEsol": -0.4}, "parts_of_PBEsol's_shift_eV": {"initial_state": -0.41, "final_state": 0.01}, "change_eV": {"HSE06": -0.45, "r²SCAN": -0.45, "PBEsol": -0.4}, "parts_of_PBEsol's_change_eV": {"initial_state": -0.44, "final_state": 0.04}, "size_check_eV": -0.02}, {"atom": "Si47", "which": "2.6 Å from the defect's centre", "place": "7.2 Å into the Si₀.₇₅Ge₀.₂₅ from interface 4", "bonds_angstrom": {"Si52": 2.337, "Si55": 2.347, "Si39": 2.354, "Si36": 2.358}, "iao_charge": -0.01, "Si 2p shift, eV": {"HSE06": -0.46, "r²SCAN": -0.45, "PBEsol": -0.37}, "parts_of_PBEsol's_shift_eV": {"initial_state": -0.36, "final_state": -0.01}, "change_eV": {"HSE06": -0.5, "r²SCAN": -0.48, "PBEsol": -0.4}, "parts_of_PBEsol's_change_eV": {"initial_state": -0.37, "final_state": -0.03}, "size_check_eV": -0.04}], "near_atoms_angstrom": {"H290": [0.0, 0.0, 0.0], "Si52": [-0.98, 0.94, 0.93], "Ge53": [1.47, -1.54, 1.18], "Si39": [1.48, 1.19, -1.53], "Si34": [-1.29, -1.53, -1.58], "Si63": [0.13, -0.22, 2.62], "Si47": [0.13, 2.63, -0.25], "Ge44": [-2.7, -0.17, -0.25], "Si31": [0.1, -0.16, -2.85], "Si48": [2.86, -0.17, -0.2], "Ge45": [0.07, -2.91, -0.22], "Ge60": [-2.45, 2.39, 2.45], "Si55": [1.47, 3.91, 1.19], "Si71": [1.45, 1.18, 3.93], "Si36": [-1.27, 3.94, -1.61], "Si49": [-4.01, -1.54, 1.18], "Si66": [-1.23, -1.55, 4.0]}, "PBEsol's initial-state changes of the near atoms' lines, with no hole, eV": {"Si52 2p": -0.44, "Ge53 2p": -0.31, "Si39 2p": -0.24, "Si34 2p": -0.24, "Si63 2p": -0.37, "Si47 2p": -0.37, "Ge44 2p": -0.29, "Si31 2p": -0.21, "Si48 2p": -0.19, "Ge45 2p": -0.2, "Ge60 2p": -0.55, "Si55 2p": -0.17, "Si71 2p": -0.2, "Si36 2p": -0.19, "Si49 2p": -0.15, "Si66 2p": -0.21}}], "agreement_of_the_functionals_on_the_changes": {"margin": 0.1, "all methods": {"on_each_atom's_sign": {"agree": 4, "disagree": 0}, "on_each_pair's_order": {"agree": 5, "disagree": 0, "too_close_to_tell": 1}}, "r²SCAN against HSE06": {"on_each_atom's_sign": {"agree": 4, "disagree": 0}, "on_each_pair's_order": {"agree": 5, "disagree": 0, "too_close_to_tell": 1}, "mean_difference": 0.0, "mean_absolute_difference_as_percent_of_the_mean_size": 3.6, "mean_absolute_difference_in_changes_between_atoms_as_percent_of_their_mean_size": 5.7}, "PBEsol against HSE06": {"on_each_atom's_sign": {"agree": 4, "disagree": 0}, "on_each_pair's_order": {"agree": 5, "disagree": 0, "too_close_to_tell": 1}, "mean_difference": 0.03, "mean_absolute_difference_as_percent_of_the_mean_size": 18.2, "mean_absolute_difference_in_changes_between_atoms_as_percent_of_their_mean_size": 20.6}}, "median minutes for one hole on 32 CPUs, with each functional starting from the last one's orbitals": {"PBEsol": 15.1, "r²SCAN": 11.8, "HSE06": 70.7}, "run_times": ["single points of the ground state in VASP, in PBEsol, then r²SCAN, then HSE06, 3 runs (289 to 290 atoms): 5,301 to 10,375 s each on 32 vCPUs (AMD EPYC).", "single points with a core hole in VASP, in PBEsol, then r²SCAN, then HSE06, 15 runs (289 to 290 atoms): 4,261 to 7,541 s each on 32 vCPUs (AMD EPYC, Intel Xeon).", "single points with a core hole in VASP, in PBEsol, then r²SCAN (290 atoms): 1,386 s on 32 vCPUs (Intel Xeon)."]}